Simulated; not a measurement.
{"material": "amorphous Sm₂O₃ on 4H-SiC", "family": "amorphous insulators on GaN and silicon carbide", "design": {"channel": "4H-SiC", "host": "Sm", "guest": null, "share": 0.4, "nitrogen": 0}, "what": "one periodic stack of partly crystallised Sm₂O₃ and 4H-SiC(0001), with two interfaces", "formula": "Sm36C120H24O66Si120", "method": "Quenched from the melt with the learned potential PET-MAD, and partly relaxed in r²SCAN (our DFT code) with the channel's inner planes held. The barriers use this stack's line-up, HSE06 edges for the channel, and dielectric-dependent PBE0 edges for the vibrating glass. The channel is two mirrored halves, whose backs are capped with hydrogen and face each other across a gap.", "check_against_measurements": {"summary": "Barriers for holes were compared with 18 photoemission values from three groups, mostly of simple oxides on GaN. A change of insulator within one group's values was 0.63 eV off, against 1.03 eV for predicting no change, but among the metal oxides alone it was hardly better than predicting no change. Barriers for electrons failed the same check (1.6 eV off, no better than no change), and oxynitrides, the interface's own dipole and the other properties are unchecked.", "properties": {"barrier for holes": {"bar": "missed, with an error in a change of 0.63 eV, where 0.5 was allowed and predicting no change gives 1.03", "least_change_taken_as_resolved": "0.65 eV"}}, "failed": {"barrier for electrons": "an error in a change of 1.63 eV, against a bar of 0.50 and 1.60 for predicting no change"}}, "known_limit": "Against 12 measured cases on GaN and SiC, ten of this method's conduction edges were within about 0.8 eV, as often high as low. MgO's was about 3 eV too low, and that of an oxide of Al and Ti 1.5 eV too high. So a change in the barrier for electrons between insulators was no better than predicting none. Where our DFT code holds a lanthanide's 4f shell in the core, it uses pslibrary's PAW files with an added f projector. That projector was set by agreement with VASP, so a repeat in VASP isn't wholly independent.", "caveats": ["The learned potential treated Sm as Y. DFT has Sm with its 4f shell in the core, so the edges leave out any 4f levels.", "By our own rule, a cell is partly crystallised if its cations' strongest Bragg peak is over half a perfect crystal's. Glassy ones have 0.15 to 0.4 of it, and some lie between.", "The hybrid's gaps of these glasses can miss those of real films by about 2 eV either way. Silica's is 9.9 eV against a measured 8.9 (Afanas'ev and Stesmans, 2000), and MgO's barriers on GaN are 2.3 eV for holes and 0.1 for electrons, against a measured 1.2 and 2.8 (Supardan and colleagues, 2019)."], "caution": "Some of these results are doubtful; see the notes after them.", "quench_ps": 13.8, "partly_crystallised": true, "strongest_bragg_peak_of_the_cations": 0.708, "barriers_ev": {"electrons": -0.007, "holes": 1.883}, "r2scan_gap_at_one_k_point_ev": 1.117, "largest_force_left_ev_angstrom": 0.803, "structure_from_learned_potential": {"lattice_angstrom": [[9.228, 5.328, 0.0], [-9.228, 5.328, 0.0], [0.0, 0.0, 45.355]], "sites_fractional": [["Si", 0.0005, 0.5014, 0.6056], ["Si", 0.1674, 0.8355, 0.6053], ["Si", 0.0025, 0.0022, 0.6054], ["Si", 0.1625, 0.3331, 0.6042], ["Si", 0.333, 0.6699, 0.6037], ["Si", 0.3299, 0.1696, 0.6037], ["Si", 0.4986, 0.4997, 0.6056], ["Si", 0.6705, 0.8406, 0.6053], ["Si", 0.4992, 0.004, 0.6036], ["Si", 0.664, 0.331, 0.6033], ["Si", 0.8331, 0.6663, 0.6072], ["Si", 0.8344, 0.1709, 0.6026], ["C", 0.1655, 0.6683, 0.5907], ["C", 0.3317, 0.0023, 0.5905], ["C", 0.1646, 0.1686, 0.59], ["C", 0.3328, 0.5008, 0.5912], ["C", 0.502, 0.8367, 0.5908], ["C", 0.4983, 0.3353, 0.5903], ["C", 0.6667, 0.6689, 0.5925], ["C", 0.8356, 0.0027, 0.5906], ["C", 0.6659, 0.1666, 0.5892], ["C", 0.8334, 0.5013, 0.5916], ["C", 0.999, 0.8326, 0.5918], ["C", 0.0004, 0.3374, 0.5899], ["Si", 0.1659, 0.6668, 0.549], ["Si", 0.3327, 0.0002, 0.5488], ["Si", 0.166, 0.1668, 0.5487], ["Si", 0.3333, 0.4998, 0.5491], ["Si", 0.5007, 0.834, 0.5489], ["Si", 0.4995, 0.3339, 0.5487], ["Si", 0.6668, 0.667, 0.5496], ["Si", 0.8337, 0.0, 0.5489], ["Si", 0.6664, 0.1665, 0.5482], ["Si", 0.8339, 0.5008, 0.5494], ["Si", 0.9995, 0.8327, 0.5495], ["Si", 0.0003, 0.3345, 0.5485], ["C", 0.1667, 0.5, 0.5349], ["C", 0.3333, 0.8333, 0.5349], ["C", 0.1667, 1.0, 0.5349], ["C", 0.3333, 0.3333, 0.5349], ["C", 0.5, 0.6667, 0.5349], ["C", 0.5, 0.1667, 0.5349], ["C", 0.6667, 0.5, 0.5349], ["C", 0.8333, 0.8333, 0.5349], ["C", 0.6667, 1.0, 0.5349], ["C", 0.8333, 0.3333, 0.5349], ["C", 0.0, 0.6667, 0.5349], ["C", 0.0, 0.1667, 0.5349], ["Si", 0.1667, 0.5, 0.4932], ["Si", 0.3333, 0.8333, 0.4932], ["Si", 0.1667, 1.0, 0.4932], ["Si", 0.3333, 0.3333, 0.4932], ["Si", 0.5, 0.6667, 0.4932], ["Si", 0.5, 0.1667, 0.4932], ["Si", 0.6667, 0.5, 0.4932], ["Si", 0.8333, 0.8333, 0.4932], ["Si", 0.6667, 1.0, 0.4932], ["Si", 0.8333, 0.3333, 0.4932], ["Si", 0.0, 0.6667, 0.4932], ["Si", 0.0, 0.1667, 0.4932], ["C", 0.1667, 0.6667, 0.4793], ["C", 0.3333, 0.0, 0.4793], ["C", 0.1667, 0.1667, 0.4793], ["C", 0.3333, 0.5, 0.4793], ["C", 0.5, 0.8333, 0.4793], ["C", 0.5, 0.3333, 0.4793], ["C", 0.6667, 0.6667, 0.4793], ["C", 0.8333, 0.0, 0.4793], ["C", 0.6667, 0.1667, 0.4793], ["C", 0.8333, 0.5, 0.4793], ["C", 0.0, 0.8333, 0.4793], ["C", 0.0, 0.3333, 0.4793], ["Si", 0.1667, 0.6667, 0.4377], ["Si", 0.3333, 0.0, 0.4377], ["Si", 0.1667, 0.1667, 0.4377], ["Si", 0.3333, 0.5, 0.4377], ["Si", 0.5, 0.8333, 0.4377], ["Si", 0.5, 0.3333, 0.4377], ["Si", 0.6667, 0.6667, 0.4377], ["Si", 0.8333, 0.0, 0.4377], ["Si", 0.6667, 0.1667, 0.4377], ["Si", 0.8333, 0.5, 0.4377], ["Si", 0.0, 0.8333, 0.4377], ["Si", 0.0, 0.3333, 0.4377], ["C", 1.0, 0.5, 0.4239], ["C", 0.1667, 0.8333, 0.4239], ["C", 0.0, 0.0, 0.4239], ["C", 0.1667, 0.3333, 0.4239], ["C", 0.3333, 0.6667, 0.4239], ["C", 0.3333, 0.1667, 0.4239], ["C", 0.5, 0.5, 0.4239], ["C", 0.6667, 0.8333, 0.4239], ["C", 0.5, 1.0, 0.4239], ["C", 0.6667, 0.3333, 0.4239], ["C", 0.8333, 0.6667, 0.4239], ["C", 0.8333, 0.1667, 0.4239], ["Si", 1.0, 0.5, 0.3822], ["Si", 0.1667, 0.8333, 0.3822], ["Si", 0.0, 0.0, 0.3822], ["Si", 0.1667, 0.3333, 0.3822], ["Si", 0.3333, 0.6667, 0.3822], ["Si", 0.3333, 0.1667, 0.3822], ["Si", 0.5, 0.5, 0.3822], ["Si", 0.6667, 0.8333, 0.3822], ["Si", 0.5, 1.0, 0.3822], ["Si", 0.6667, 0.3333, 0.3822], ["Si", 0.8333, 0.6667, 0.3822], ["Si", 0.8333, 0.1667, 0.3822], ["C", 0.1667, 0.6667, 0.3682], ["C", 0.3333, 0.0, 0.3682], ["C", 0.1667, 0.1667, 0.3682], ["C", 0.3333, 0.5, 0.3682], ["C", 0.5, 0.8333, 0.3682], ["C", 0.5, 0.3333, 0.3682], ["C", 0.6667, 0.6667, 0.3682], ["C", 0.8333, 0.0, 0.3682], ["C", 0.6667, 0.1667, 0.3682], ["C", 0.8333, 0.5, 0.3682], ["C", 0.0, 0.8333, 0.3682], ["C", 0.0, 0.3333, 0.3682], ["H", 0.1667, 0.6667, 0.3447], ["H", 0.3333, 0.0, 0.3447], ["H", 0.1667, 0.1667, 0.3447], ["H", 0.3333, 0.5, 0.3447], ["H", 0.5, 0.8333, 0.3447], ["H", 0.5, 0.3333, 0.3447], ["H", 0.6667, 0.6667, 0.3447], ["H", 0.8333, 0.0, 0.3447], ["H", 0.6667, 0.1667, 0.3447], ["H", 0.8333, 0.5, 0.3447], ["H", 0.0, 0.8333, 0.3447], ["H", 0.0, 0.3333, 0.3447], ["Si", 0.9984, 0.5011, 0.9997], ["Si", 0.1649, 0.8312, 0.9984], ["Si", 0.9986, 0.9936, 0.9997], ["Si", 0.164, 0.3346, 0.0006], ["Si", 0.3326, 0.6679, 0.9978], ["Si", 0.3314, 0.1664, 0.0077], ["Si", 0.4939, 0.4997, 0.0011], ["Si", 0.6671, 0.8339, 0.9989], ["Si", 0.5017, 0.0053, 0.9978], ["Si", 0.6682, 0.3341, 0.9988], ["Si", 0.8335, 0.6654, 1.0], ["Si", 0.8364, 0.1688, 0.001], ["C", 0.167, 0.6673, 0.0133], ["C", 0.3332, 0.9997, 0.0132], ["C", 0.1641, 0.166, 0.0141], ["C", 0.3299, 0.5008, 0.0144], ["C", 0.5001, 0.8366, 0.0123], ["C", 0.5004, 0.3337, 0.0138], ["C", 0.6649, 0.6659, 0.0135], ["C", 0.834, 0.9991, 0.0137], ["C", 0.6668, 0.1679, 0.0134], ["C", 0.8306, 0.4987, 0.0141], ["C", 0.9998, 0.8309, 0.0142], ["C", 0.0002, 0.3354, 0.0148], ["Si", 0.1666, 0.6665, 0.0549], ["Si", 0.3333, 0.9988, 0.0559], ["Si", 0.1655, 0.1664, 0.0563], ["Si", 0.3324, 0.5011, 0.0555], ["Si", 0.5001, 0.8341, 0.0545], ["Si", 0.501, 0.334, 0.0562], ["Si", 0.6666, 0.6672, 0.0552], ["Si", 0.8329, 0.9992, 0.0553], ["Si", 0.6669, 0.1668, 0.0551], ["Si", 0.8331, 0.4997, 0.0554], ["Si", 0.9996, 0.8322, 0.0554], ["Si", 0.0002, 0.3344, 0.0558], ["C", 0.1667, 0.5, 0.0693], ["C", 0.3333, 0.8333, 0.0693], ["C", 0.1667, 1.0, 0.0693], ["C", 0.3333, 0.3333, 0.0693], ["C", 0.5, 0.6667, 0.0693], ["C", 0.5, 0.1667, 0.0693], ["C", 0.6667, 0.5, 0.0693], ["C", 0.8333, 0.8333, 0.0693], ["C", 0.6667, 1.0, 0.0693], ["C", 0.8333, 0.3333, 0.0693], ["C", 0.0, 0.6667, 0.0693], ["C", 0.0, 0.1667, 0.0693], ["Si", 0.1667, 0.5, 0.111], ["Si", 0.3333, 0.8333, 0.111], ["Si", 0.1667, 1.0, 0.111], ["Si", 0.3333, 0.3333, 0.111], ["Si", 0.5, 0.6667, 0.111], ["Si", 0.5, 0.1667, 0.111], ["Si", 0.6667, 0.5, 0.111], ["Si", 0.8333, 0.8333, 0.111], ["Si", 0.6667, 1.0, 0.111], ["Si", 0.8333, 0.3333, 0.111], ["Si", 0.0, 0.6667, 0.111], ["Si", 0.0, 0.1667, 0.111], ["C", 0.1667, 0.6667, 0.1249], ["C", 0.3333, 0.0, 0.1249], ["C", 0.1667, 0.1667, 0.1249], ["C", 0.3333, 0.5, 0.1249], ["C", 0.5, 0.8333, 0.1249], ["C", 0.5, 0.3333, 0.1249], ["C", 0.6667, 0.6667, 0.1249], ["C", 0.8333, 0.0, 0.1249], ["C", 0.6667, 0.1667, 0.1249], ["C", 0.8333, 0.5, 0.1249], ["C", 0.0, 0.8333, 0.1249], ["C", 0.0, 0.3333, 0.1249], ["Si", 0.1667, 0.6667, 0.1666], ["Si", 0.3333, 0.0, 0.1666], ["Si", 0.1667, 0.1667, 0.1666], ["Si", 0.3333, 0.5, 0.1666], ["Si", 0.5, 0.8333, 0.1666], ["Si", 0.5, 0.3333, 0.1666], ["Si", 0.6667, 0.6667, 0.1666], ["Si", 0.8333, 0.0, 0.1666], ["Si", 0.6667, 0.1667, 0.1666], ["Si", 0.8333, 0.5, 0.1666], ["Si", 0.0, 0.8333, 0.1666], ["Si", 0.0, 0.3333, 0.1666], ["C", 1.0, 0.5, 0.1803], ["C", 0.1667, 0.8333, 0.1803], ["C", 0.0, 0.0, 0.1803], ["C", 0.1667, 0.3333, 0.1803], ["C", 0.3333, 0.6667, 0.1803], ["C", 0.3333, 0.1667, 0.1803], ["C", 0.5, 0.5, 0.1803], ["C", 0.6667, 0.8333, 0.1803], ["C", 0.5, 1.0, 0.1803], ["C", 0.6667, 0.3333, 0.1803], ["C", 0.8333, 0.6667, 0.1803], ["C", 0.8333, 0.1667, 0.1803], ["Si", 1.0, 0.5, 0.2221], ["Si", 0.1667, 0.8333, 0.2221], ["Si", 0.0, 0.0, 0.2221], ["Si", 0.1667, 0.3333, 0.2221], ["Si", 0.3333, 0.6667, 0.2221], ["Si", 0.3333, 0.1667, 0.2221], ["Si", 0.5, 0.5, 0.2221], ["Si", 0.6667, 0.8333, 0.2221], ["Si", 0.5, 1.0, 0.2221], ["Si", 0.6667, 0.3333, 0.2221], ["Si", 0.8333, 0.6667, 0.2221], ["Si", 0.8333, 0.1667, 0.2221], ["C", 0.1667, 0.6667, 0.236], ["C", 0.3333, 0.0, 0.236], ["C", 0.1667, 0.1667, 0.236], ["C", 0.3333, 0.5, 0.236], ["C", 0.5, 0.8333, 0.236], ["C", 0.5, 0.3333, 0.236], ["C", 0.6667, 0.6667, 0.236], ["C", 0.8333, 0.0, 0.236], ["C", 0.6667, 0.1667, 0.236], ["C", 0.8333, 0.5, 0.236], ["C", 0.0, 0.8333, 0.236], ["C", 0.0, 0.3333, 0.236], ["H", 0.1667, 0.6667, 0.2596], ["H", 0.3333, 0.0, 0.2596], ["H", 0.1667, 0.1667, 0.2596], ["H", 0.3333, 0.5, 0.2596], ["H", 0.5, 0.8333, 0.2596], ["H", 0.5, 0.3333, 0.2596], ["H", 0.6667, 0.6667, 0.2596], ["H", 0.8333, 0.0, 0.2596], ["H", 0.6667, 0.1667, 0.2596], ["H", 0.8333, 0.5, 0.2596], ["H", 0.0, 0.8333, 0.2596], ["H", 0.0, 0.3333, 0.2596], ["O", 0.9021, 0.8524, 0.7211], ["Sm", 0.0189, 0.5103, 0.8594], ["Sm", 0.7292, 0.0775, 0.8652], ["O", 0.6614, 0.3307, 0.9627], ["O", 0.9304, 0.0488, 0.7891], ["O", 0.6791, 0.8559, 0.6425], ["Sm", 0.06, 0.7946, 0.7393], ["O", 0.7639, 0.3253, 0.7813], ["O", 0.7853, 0.0799, 0.9123], ["Sm", 0.5539, 0.8967, 0.9302], ["O", 0.4536, 0.6981, 0.812], ["O", 0.8264, 0.661, 0.6439], ["O", 0.6531, 0.3186, 0.6386], ["O", 0.2468, 0.6906, 0.8545], ["Sm", 0.6427, 0.4539, 0.8705], ["O", 0.1577, 0.3228, 0.9649], ["O", 0.4731, 0.0979, 0.7542], ["Sm", 0.6739, 0.4489, 0.6732], ["Sm", 0.9106, 0.2567, 0.8011], ["O", 0.046, 0.5043, 0.7072], ["Sm", 0.3433, 0.0269, 0.6693], ["O", 0.1628, 0.2842, 0.9053], ["Sm", 0.2965, 0.9268, 0.8669], ["O", 0.3691, 0.1475, 0.8842], ["O", 0.4489, 0.2588, 0.6947], ["O", 0.2696, 0.6988, 0.7556], ["O", 0.2214, 0.8579, 0.7032], ["O", 0.8393, 0.5789, 0.7451], ["Sm", 0.841, 0.5559, 0.7984], ["Sm", 0.8494, 0.3804, 0.7357], ["O", 0.4303, 0.472, 0.8532], ["O", 0.0954, 0.8306, 0.8919], ["O", 0.0069, 0.9999, 0.6411], ["O", 0.0982, 0.0291, 0.8478], ["O", 0.7558, 0.2878, 0.6931], ["O", 0.4977, 0.9302, 0.8837], ["O", 0.493, 0.6832, 0.9108], ["O", 0.3393, 0.6641, 0.9622], ["O", 0.494, 0.4942, 0.6428], ["O", 0.9962, 0.504, 0.907], ["Sm", 0.9765, 0.0839, 0.7377], ["Sm", 0.1435, 0.0153, 0.8004], ["O", 0.1691, 0.8344, 0.9633], ["Sm", 0.2389, 0.7196, 0.8034], ["O", 0.4357, 0.4756, 0.7529], ["Sm", 0.9913, 0.1366, 0.9356], ["Sm", 0.8603, 0.8601, 0.6729], ["O", 0.3187, 0.1717, 0.6398], ["O", 0.1507, 0.0309, 0.7513], ["Sm", 0.6922, 0.8747, 0.8008], ["Sm", 0.6801, 0.6739, 0.7412], ["O", 0.9852, 0.4998, 0.9643], ["Sm", 0.9887, 0.3206, 0.6727], ["Sm", 0.5364, 0.1708, 0.8003], ["O", 0.6698, 0.8303, 0.9628], ["Sm", 0.6773, 0.0689, 0.6719], ["O", 0.2965, 0.5302, 0.6901], ["Sm", 0.8326, 0.3264, 0.9322], ["Sm", 0.0128, 0.6933, 0.9309], ["O", 0.6149, 0.3912, 0.8229], ["Sm", 0.1777, 0.6704, 0.6728], ["Sm", 0.2204, 0.4777, 0.7356], ["Sm", 0.4771, 0.4829, 0.8035], ["O", 0.3347, 0.6776, 0.6395], ["O", 0.7013, 0.6647, 0.7916], ["O", 0.9263, 0.2758, 0.8509], ["O", 0.7924, 0.658, 0.9002], ["O", 0.0573, 0.7784, 0.7889], ["O", 0.6693, 0.292, 0.8983], ["O", 0.8353, 0.6646, 0.9641], ["Sm", 0.6548, 0.6382, 0.9354], ["O", 0.0095, 0.5015, 0.6423], ["O", 0.4942, 0.8778, 0.6925], ["Sm", 0.4561, 0.8933, 0.7385], ["O", 0.1838, 0.2594, 0.715], ["O", 0.4784, 0.4857, 0.9657], ["O", 0.3458, 0.2355, 0.7943], ["O", 0.6752, 0.0727, 0.8162], ["Sm", 0.4831, 0.2272, 0.926], ["Sm", 0.3147, 0.4793, 0.9322], ["O", 0.0347, 0.5086, 0.8091], ["O", 0.8497, 0.179, 0.9655], ["O", 0.4977, 0.0123, 0.6398], ["O", 0.0003, 0.3061, 0.7536], ["O", 0.1793, 0.8394, 0.6417], ["O", 0.6512, 0.6391, 0.6933], ["O", 0.3268, 0.9621, 0.8186], ["O", 0.8376, 0.1815, 0.6383], ["O", 0.87, 0.0805, 0.6934], ["Sm", 0.4644, 0.7045, 0.8611], ["O", 0.1506, 0.3264, 0.6405], ["Sm", 0.4988, 0.6884, 0.6703], ["Sm", 0.9155, 0.8142, 0.865], ["Sm", 0.3584, 0.228, 0.7421], ["O", 0.4999, 0.0204, 0.9618], ["O", 0.7197, 0.8627, 0.8533], ["O", 0.495, 0.422, 0.9122], ["Sm", 0.3062, 0.328, 0.6722], ["Sm", 0.2529, 0.2451, 0.867], ["O", 0.8734, 0.6039, 0.8475], ["O", 0.0068, 0.9928, 0.9644], ["O", 0.6339, 0.8557, 0.753]]}, "structure_after_r2scan": {"lattice_angstrom": [[9.228, 5.328, 0.0], [-9.228, 5.328, 0.0], [0.0, 0.0, 45.355]], "sites_fractional": [["Si", 0.9989, 0.4977, 0.6049], ["Si", 0.1678, 0.8342, 0.6044], ["Si", 0.0045, 0.0026, 0.6041], ["Si", 0.1649, 0.3322, 0.6026], ["Si", 0.3336, 0.6669, 0.6024], ["Si", 0.3311, 0.167, 0.602], ["Si", 0.5001, 0.498, 0.604], ["Si", 0.6719, 0.8378, 0.6039], ["Si", 0.5007, 0.9989, 0.6019], ["Si", 0.662, 0.3256, 0.6024], ["Si", 0.8343, 0.6638, 0.6053], ["Si", 0.8374, 0.1693, 0.6016], ["C", 0.1651, 0.666, 0.5905], ["C", 0.3335, 0.0001, 0.5897], ["C", 0.1664, 0.1674, 0.5889], ["C", 0.3342, 0.4995, 0.59], ["C", 0.5027, 0.8328, 0.5897], ["C", 0.4992, 0.3331, 0.5893], ["C", 0.6681, 0.6672, 0.5914], ["C", 0.8366, 0.0009, 0.5898], ["C", 0.6676, 0.1639, 0.5886], ["C", 0.832, 0.4971, 0.591], ["C", 0.9999, 0.8318, 0.5909], ["C", 0.0018, 0.3363, 0.5891], ["Si", 0.1657, 0.6662, 0.5489], ["Si", 0.333, 0.9998, 0.5484], ["Si", 0.1662, 0.1666, 0.5481], ["Si", 0.3336, 0.4996, 0.5486], ["Si", 0.501, 0.8332, 0.5484], ["Si", 0.4996, 0.3335, 0.5483], ["Si", 0.667, 0.6668, 0.5492], ["Si", 0.8338, 0.9997, 0.5485], ["Si", 0.6668, 0.1661, 0.5479], ["Si", 0.8335, 0.4998, 0.5491], ["Si", 0.9998, 0.8327, 0.5492], ["Si", 0.0005, 0.3344, 0.5482], ["C", 0.1667, 0.5, 0.5349], ["C", 0.3333, 0.8333, 0.5349], ["C", 0.1667, 1.0, 0.5349], ["C", 0.3333, 0.3333, 0.5349], ["C", 0.5, 0.6667, 0.5349], ["C", 0.5, 0.1667, 0.5349], ["C", 0.6667, 0.5, 0.5349], ["C", 0.8333, 0.8333, 0.5349], ["C", 0.6667, 1.0, 0.5349], ["C", 0.8333, 0.3333, 0.5349], ["C", 0.0, 0.6667, 0.5349], ["C", 0.0, 0.1667, 0.5349], ["Si", 0.1667, 0.5, 0.4932], ["Si", 0.3333, 0.8333, 0.4932], ["Si", 0.1667, 1.0, 0.4932], ["Si", 0.3333, 0.3333, 0.4932], ["Si", 0.5, 0.6667, 0.4932], ["Si", 0.5, 0.1667, 0.4932], ["Si", 0.6667, 0.5, 0.4932], ["Si", 0.8333, 0.8333, 0.4932], ["Si", 0.6667, 1.0, 0.4932], ["Si", 0.8333, 0.3333, 0.4932], ["Si", 0.0, 0.6667, 0.4932], ["Si", 0.0, 0.1667, 0.4932], ["C", 0.1667, 0.6667, 0.4793], ["C", 0.3333, 0.0, 0.4793], ["C", 0.1667, 0.1667, 0.4793], ["C", 0.3333, 0.5, 0.4793], ["C", 0.5, 0.8333, 0.4793], ["C", 0.5, 0.3333, 0.4793], ["C", 0.6667, 0.6667, 0.4793], ["C", 0.8333, 0.0, 0.4793], ["C", 0.6667, 0.1667, 0.4793], ["C", 0.8333, 0.5, 0.4793], ["C", 0.0, 0.8333, 0.4793], ["C", 0.0, 0.3333, 0.4793], ["Si", 0.1667, 0.6667, 0.4377], ["Si", 0.3333, 0.0, 0.4377], ["Si", 0.1667, 0.1667, 0.4377], ["Si", 0.3333, 0.5, 0.4377], ["Si", 0.5, 0.8333, 0.4377], ["Si", 0.5, 0.3333, 0.4377], ["Si", 0.6667, 0.6667, 0.4377], ["Si", 0.8333, 0.0, 0.4377], ["Si", 0.6667, 0.1667, 0.4377], ["Si", 0.8333, 0.5, 0.4377], ["Si", 0.0, 0.8333, 0.4377], ["Si", 0.0, 0.3333, 0.4377], ["C", 1.0, 0.5, 0.4239], ["C", 0.1667, 0.8333, 0.4239], ["C", 0.0, 0.0, 0.4239], ["C", 0.1667, 0.3333, 0.4239], ["C", 0.3333, 0.6667, 0.4239], ["C", 0.3333, 0.1667, 0.4239], ["C", 0.5, 0.5, 0.4239], ["C", 0.6667, 0.8333, 0.4239], ["C", 0.5, 1.0, 0.4239], ["C", 0.6667, 0.3333, 0.4239], ["C", 0.8333, 0.6667, 0.4239], ["C", 0.8333, 0.1667, 0.4239], ["Si", 1.0, 0.5, 0.3822], ["Si", 0.1667, 0.8333, 0.3822], ["Si", 0.0, 0.0, 0.3822], ["Si", 0.1667, 0.3333, 0.3822], ["Si", 0.3333, 0.6667, 0.3822], ["Si", 0.3333, 0.1667, 0.3822], ["Si", 0.5, 0.5, 0.3822], ["Si", 0.6667, 0.8333, 0.3822], ["Si", 0.5, 1.0, 0.3822], ["Si", 0.6667, 0.3333, 0.3822], ["Si", 0.8333, 0.6667, 0.3822], ["Si", 0.8333, 0.1667, 0.3822], ["C", 0.1667, 0.6667, 0.3682], ["C", 0.3333, 0.0, 0.3682], ["C", 0.1667, 0.1667, 0.3682], ["C", 0.3333, 0.5, 0.3682], ["C", 0.5, 0.8333, 0.3682], ["C", 0.5, 0.3333, 0.3682], ["C", 0.6667, 0.6667, 0.3682], ["C", 0.8333, 0.0, 0.3682], ["C", 0.6667, 0.1667, 0.3682], ["C", 0.8333, 0.5, 0.3682], ["C", 0.0, 0.8333, 0.3682], ["C", 0.0, 0.3333, 0.3682], ["H", 0.1667, 0.6667, 0.3447], ["H", 0.3333, 0.0, 0.3447], ["H", 0.1667, 0.1667, 0.3447], ["H", 0.3333, 0.5, 0.3447], ["H", 0.5, 0.8333, 0.3447], ["H", 0.5, 0.3333, 0.3447], ["H", 0.6667, 0.6667, 0.3447], ["H", 0.8333, 0.0, 0.3447], ["H", 0.6667, 0.1667, 0.3447], ["H", 0.8333, 0.5, 0.3447], ["H", 0.0, 0.8333, 0.3447], ["H", 0.0, 0.3333, 0.3447], ["Si", 0.997, 0.4992, 0.0012], ["Si", 0.1658, 0.8342, 1.0], ["Si", 0.9985, 0.9922, 0.0013], ["Si", 0.1622, 0.3341, 0.0017], ["Si", 0.332, 0.6704, 0.9991], ["Si", 0.3305, 0.1653, 0.0093], ["Si", 0.4894, 0.4951, 0.0002], ["Si", 0.6674, 0.833, 0.9996], ["Si", 0.5008, 0.0066, 0.9987], ["Si", 0.6662, 0.3338, 0.9991], ["Si", 0.8354, 0.6653, 0.0011], ["Si", 0.8344, 0.1663, 0.002], ["C", 0.1659, 0.6676, 0.0139], ["C", 0.333, 0.9998, 0.0145], ["C", 0.1638, 0.1658, 0.0147], ["C", 0.3293, 0.5016, 0.0143], ["C", 0.5004, 0.8372, 0.0127], ["C", 0.4987, 0.3329, 0.0141], ["C", 0.6629, 0.6627, 0.013], ["C", 0.8338, 0.998, 0.0144], ["C", 0.6665, 0.1684, 0.0139], ["C", 0.8298, 0.4976, 0.0147], ["C", 1.0, 0.8306, 0.0154], ["C", 0.9984, 0.3337, 0.0155], ["Si", 0.1662, 0.6665, 0.0552], ["Si", 0.3334, 0.9989, 0.0565], ["Si", 0.1654, 0.1664, 0.0568], ["Si", 0.3326, 0.5013, 0.0555], ["Si", 0.5005, 0.8344, 0.0547], ["Si", 0.501, 0.334, 0.0565], ["Si", 0.6658, 0.6662, 0.055], ["Si", 0.8328, 0.9988, 0.0556], ["Si", 0.6669, 0.167, 0.0553], ["Si", 0.8328, 0.4991, 0.0557], ["Si", 0.9995, 0.832, 0.056], ["Si", 0.9998, 0.3341, 0.0561], ["C", 0.1667, 0.5, 0.0693], ["C", 0.3333, 0.8333, 0.0693], ["C", 0.1667, 1.0, 0.0693], ["C", 0.3333, 0.3333, 0.0693], ["C", 0.5, 0.6667, 0.0693], ["C", 0.5, 0.1667, 0.0693], ["C", 0.6667, 0.5, 0.0693], ["C", 0.8333, 0.8333, 0.0693], ["C", 0.6667, 1.0, 0.0693], ["C", 0.8333, 0.3333, 0.0693], ["C", 0.0, 0.6667, 0.0693], ["C", 0.0, 0.1667, 0.0693], ["Si", 0.1667, 0.5, 0.111], ["Si", 0.3333, 0.8333, 0.111], ["Si", 0.1667, 1.0, 0.111], ["Si", 0.3333, 0.3333, 0.111], ["Si", 0.5, 0.6667, 0.111], ["Si", 0.5, 0.1667, 0.111], ["Si", 0.6667, 0.5, 0.111], ["Si", 0.8333, 0.8333, 0.111], ["Si", 0.6667, 1.0, 0.111], ["Si", 0.8333, 0.3333, 0.111], ["Si", 0.0, 0.6667, 0.111], ["Si", 0.0, 0.1667, 0.111], ["C", 0.1667, 0.6667, 0.1249], ["C", 0.3333, 0.0, 0.1249], ["C", 0.1667, 0.1667, 0.1249], ["C", 0.3333, 0.5, 0.1249], ["C", 0.5, 0.8333, 0.1249], ["C", 0.5, 0.3333, 0.1249], ["C", 0.6667, 0.6667, 0.1249], ["C", 0.8333, 0.0, 0.1249], ["C", 0.6667, 0.1667, 0.1249], ["C", 0.8333, 0.5, 0.1249], ["C", 0.0, 0.8333, 0.1249], ["C", 0.0, 0.3333, 0.1249], ["Si", 0.1667, 0.6667, 0.1666], ["Si", 0.3333, 0.0, 0.1666], ["Si", 0.1667, 0.1667, 0.1666], ["Si", 0.3333, 0.5, 0.1666], ["Si", 0.5, 0.8333, 0.1666], ["Si", 0.5, 0.3333, 0.1666], ["Si", 0.6667, 0.6667, 0.1666], ["Si", 0.8333, 0.0, 0.1666], ["Si", 0.6667, 0.1667, 0.1666], ["Si", 0.8333, 0.5, 0.1666], ["Si", 0.0, 0.8333, 0.1666], ["Si", 0.0, 0.3333, 0.1666], ["C", 1.0, 0.5, 0.1803], ["C", 0.1667, 0.8333, 0.1803], ["C", 0.0, 0.0, 0.1803], ["C", 0.1667, 0.3333, 0.1803], ["C", 0.3333, 0.6667, 0.1803], ["C", 0.3333, 0.1667, 0.1803], ["C", 0.5, 0.5, 0.1803], ["C", 0.6667, 0.8333, 0.1803], ["C", 0.5, 1.0, 0.1803], ["C", 0.6667, 0.3333, 0.1803], ["C", 0.8333, 0.6667, 0.1803], ["C", 0.8333, 0.1667, 0.1803], ["Si", 1.0, 0.5, 0.2221], ["Si", 0.1667, 0.8333, 0.2221], ["Si", 0.0, 0.0, 0.2221], ["Si", 0.1667, 0.3333, 0.2221], ["Si", 0.3333, 0.6667, 0.2221], ["Si", 0.3333, 0.1667, 0.2221], ["Si", 0.5, 0.5, 0.2221], ["Si", 0.6667, 0.8333, 0.2221], ["Si", 0.5, 1.0, 0.2221], ["Si", 0.6667, 0.3333, 0.2221], ["Si", 0.8333, 0.6667, 0.2221], ["Si", 0.8333, 0.1667, 0.2221], ["C", 0.1667, 0.6667, 0.236], ["C", 0.3333, 0.0, 0.236], ["C", 0.1667, 0.1667, 0.236], ["C", 0.3333, 0.5, 0.236], ["C", 0.5, 0.8333, 0.236], ["C", 0.5, 0.3333, 0.236], ["C", 0.6667, 0.6667, 0.236], ["C", 0.8333, 0.0, 0.236], ["C", 0.6667, 0.1667, 0.236], ["C", 0.8333, 0.5, 0.236], ["C", 0.0, 0.8333, 0.236], ["C", 0.0, 0.3333, 0.236], ["H", 0.1667, 0.6667, 0.2596], ["H", 0.3333, 0.0, 0.2596], ["H", 0.1667, 0.1667, 0.2596], ["H", 0.3333, 0.5, 0.2596], ["H", 0.5, 0.8333, 0.2596], ["H", 0.5, 0.3333, 0.2596], ["H", 0.6667, 0.6667, 0.2596], ["H", 0.8333, 0.0, 0.2596], ["H", 0.6667, 0.1667, 0.2596], ["H", 0.8333, 0.5, 0.2596], ["H", 0.0, 0.8333, 0.2596], ["H", 0.0, 0.3333, 0.2596], ["O", 0.915, 0.8322, 0.7203], ["Sm", 0.0424, 0.4982, 0.8631], ["Sm", 0.7527, 0.0892, 0.868], ["O", 0.6557, 0.3336, 0.9629], ["O", 0.9614, 0.0413, 0.7903], ["O", 0.6832, 0.8507, 0.6411], ["Sm", 0.0716, 0.7611, 0.7383], ["O", 0.7914, 0.3198, 0.7859], ["O", 0.7889, 0.0642, 0.9148], ["Sm", 0.5532, 0.8972, 0.9323], ["O", 0.4735, 0.7007, 0.8109], ["O", 0.8317, 0.6563, 0.6418], ["O", 0.6412, 0.2996, 0.6374], ["O", 0.2633, 0.6885, 0.8561], ["Sm", 0.6497, 0.4254, 0.8709], ["O", 0.1509, 0.3221, 0.9662], ["O", 0.5328, 0.1289, 0.7514], ["Sm", 0.6986, 0.4458, 0.6725], ["Sm", 0.9455, 0.25, 0.8026], ["O", 0.0402, 0.5149, 0.7104], ["Sm", 0.3591, 0.0287, 0.6684], ["O", 0.2213, 0.2474, 0.9139], ["Sm", 0.3172, 0.94, 0.8666], ["O", 0.4086, 0.1749, 0.8812], ["O", 0.4689, 0.2596, 0.6934], ["O", 0.2828, 0.7032, 0.7542], ["O", 0.2278, 0.8586, 0.7013], ["O", 0.8307, 0.5542, 0.7464], ["Sm", 0.8561, 0.5474, 0.7999], ["Sm", 0.8322, 0.3483, 0.7371], ["O", 0.4199, 0.4618, 0.8528], ["O", 0.1212, 0.818, 0.8938], ["O", 0.0142, 0.0082, 0.6396], ["O", 0.1277, 0.0076, 0.8497], ["O", 0.7681, 0.2789, 0.6907], ["O", 0.5168, 0.9311, 0.8832], ["O", 0.4899, 0.6745, 0.9123], ["O", 0.3366, 0.6756, 0.9632], ["O", 0.4983, 0.493, 0.6407], ["O", 0.0627, 0.4702, 0.9123], ["Sm", 0.985, 0.0635, 0.7374], ["Sm", 0.1592, 0.0022, 0.7995], ["O", 0.1795, 0.8486, 0.9649], ["Sm", 0.2598, 0.7128, 0.8044], ["O", 0.441, 0.4744, 0.752], ["Sm", 0.0001, 0.1299, 0.9368], ["Sm", 0.874, 0.8526, 0.6713], ["O", 0.3204, 0.1666, 0.638], ["O", 0.171, 0.0137, 0.7496], ["Sm", 0.7188, 0.8721, 0.8029], ["Sm", 0.6916, 0.6648, 0.741], ["O", 0.9874, 0.4944, 0.9657], ["Sm", 0.0003, 0.316, 0.6735], ["Sm", 0.5578, 0.17, 0.801], ["O", 0.6739, 0.8304, 0.9638], ["Sm", 0.684, 0.0586, 0.6702], ["O", 0.2794, 0.5153, 0.6885], ["Sm", 0.8242, 0.3147, 0.9343], ["Sm", 0.0305, 0.6856, 0.9344], ["O", 0.6243, 0.3882, 0.8215], ["Sm", 0.1779, 0.6676, 0.6716], ["Sm", 0.2237, 0.4729, 0.736], ["Sm", 0.4835, 0.4785, 0.8036], ["O", 0.3366, 0.6716, 0.6381], ["O", 0.7165, 0.6589, 0.7931], ["O", 0.0081, 0.2608, 0.8546], ["O", 0.8223, 0.6417, 0.9044], ["O", 0.0715, 0.762, 0.7894], ["O", 0.7238, 0.2805, 0.8893], ["O", 0.8483, 0.6665, 0.9656], ["Sm", 0.66, 0.6309, 0.9368], ["O", 0.0001, 0.4939, 0.6417], ["O", 0.4932, 0.8672, 0.6931], ["Sm", 0.4852, 0.9005, 0.7399], ["O", 0.1923, 0.2486, 0.7147], ["O", 0.4643, 0.4696, 0.9648], ["O", 0.3598, 0.2278, 0.793], ["O", 0.7083, 0.077, 0.8181], ["Sm", 0.4261, 0.2248, 0.9294], ["Sm", 0.2801, 0.4918, 0.9319], ["O", 0.062, 0.4943, 0.8119], ["O", 0.8427, 0.1678, 0.9665], ["O", 0.5004, 0.9949, 0.6379], ["O", 0.0034, 0.2899, 0.7526], ["O", 0.1779, 0.8397, 0.6406], ["O", 0.6548, 0.6265, 0.6925], ["O", 0.3512, 0.9555, 0.8165], ["O", 0.8487, 0.1803, 0.6371], ["O", 0.8787, 0.0676, 0.6928], ["Sm", 0.4842, 0.7053, 0.8627], ["O", 0.1578, 0.3288, 0.6385], ["Sm", 0.5007, 0.6796, 0.6698], ["Sm", 0.9296, 0.798, 0.8675], ["Sm", 0.3747, 0.2258, 0.7408], ["O", 0.4962, 0.0259, 0.9631], ["O", 0.7402, 0.8536, 0.8555], ["O", 0.5367, 0.4282, 0.9113], ["Sm", 0.3147, 0.3218, 0.6704], ["Sm", 0.2332, 0.24, 0.8654], ["O", 0.8905, 0.5852, 0.8498], ["O", 0.0122, 0.9857, 0.9661], ["O", 0.6739, 0.8718, 0.7527]]}, "definitions": "The barrier for holes is the channel's valence edge less the insulator's, and that for electrons is the insulator's conduction edge less the channel's. By our own rule, the glass's valence edge passes over one filled level for every 20 anions, which in oxides usually puts it 0.2 to 0.7 eV under the highest, and with nitrogen can put it further. Its conduction edge passes over up to as many empty levels that are spread over fewer than ten atoms.", "notes_on_the_results": {"caveats": ["Half or more of this design's stacks partly crystallised, so its mean barriers aren't those of a wholly amorphous insulator."]}, "run_times": ["r²SCAN and HSE06 on the channel's crystal in our DFT code (8 atoms): 8 s on 16 vCPUs (Intel Xeon).", "melt, quench and vibrations of the glass with PET-MAD, 6 runs (95 atoms): 1,280 to 1,773 s each on 4 vCPUs (AMD EPYC).", "r²SCAN relaxation of the glass in our DFT code, 6 runs (95 atoms): 160 to 521 s each on 16 vCPUs (AMD EPYC, Intel Xeon).", "levels of the glass in our DFT code, once with HSE06 and twice with dielectric-dependent PBE0, 6 runs (95 atoms): 225 to 435 s each on 16 vCPUs (AMD EPYC, Intel Xeon).", "melt and quench of the insulator on the channel with PET-MAD, 10 runs (270 atoms): 891 to 1,647 s each on 16 vCPUs (AMD EPYC, Intel Xeon).", "r²SCAN relaxation of the stack in our DFT code, 10 runs (366 atoms): 288 to 755 s each on 16 vCPUs (AMD EPYC, Intel Xeon)."]}